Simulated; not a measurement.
{"material": "amorphous Hf₈₀Si₁₂Y₈ oxynitride with 34% N", "family": "amorphous high-κ oxides", "design": {"base": "Hf", "second": "Si", "second_percent": 12, "third": "Y", "third_percent": 8, "fourth": null, "fourth_percent": 0, "nitrogen": 34}, "nominal_atomic_percent": {"Hf": 29.9, "N": 21.29, "O": 41.33, "Si": 4.49, "Y": 2.99}, "method": "One cell of this glass, which learned potentials quenched from the melt and DFT then relaxed. One cell's values scatter about the glass's. Springs kept the hot anions from pairing. So fast a quench leaves more disorder than a real glass has, and the composition may really crystallise or unmix. VASP then calculated the cells in r²SCAN+rVV10 at one k-point, without spin. A cell counts as relaxed if no force is over 0.15 eV/Å. A learned potential proposes how the ions follow a strain or a field, and directions in which it slides are pinned. That can leave one cell's modulus a fifth too high. The moduli are Voigt's averages, an upper bound. Neighbours are counted within 1.32 times the cation's usual distance to its three nearest anions, and their means are over the cations. The mean bond length averages each kind of bond's median. The formation energy is from the elements' crystals and molecules, whose runs had their own cutoff and k-meshes, with no correction. The electrons' responses are plain r²SCAN's. The spectrum is of independent electrons on a finer mesh, with the empty bands raised by HSE06's shift. Tauc's line is fitted where α is 30,000 to 200,000 per cm, and no gap is given where it ends well below the cells' lowest transitions. The index is at 633 nm, from ε∞ in a finite field, with that spectrum's dispersion.", "check_against_measurements": {"summary": "Against measurements on dense films and bulk glasses of oxides and oxynitrides, this method's mean error, and its root-mean-square error in a change, were: density 1% low and 5% (45 cases); Young's modulus 18% low and 21% (29 cases); index 1% high and 3% (34 cases); dielectric constant κ 3% low and 37% (76 cases); Tauc gap 13% low and 23% (31 cases, and 1 with no value). Over amorphous materials of all sorts, they were 1% high and 2% for 50 bond lengths, and 1% high and 13% for 53 coordination numbers. No formation energy or thermal conductivity was compared.", "properties": {"density": {"bar": "met", "least_change_taken_as_resolved": "12%"}, "Young's modulus": {"bar": "missed, with an error in a change of 21% (23% among films), against a bar of 11% and 64% for predicting no change", "least_change_taken_as_resolved": "26%"}, "refractive index": {"bar": "missed, with an error in a change of 4.1% among films, against a bar of 3.5% and 19% for predicting no change", "least_change_taken_as_resolved": "7%"}, "dielectric constant κ": {"bar": "missed, with an error in a change of 37% (45% among films), against a bar of 15% and 90% for predicting no change", "least_change_taken_as_resolved": "57%"}, "Tauc gap": {"bar": "missed, with an error in a change of 23%, against a bar of 9% and 39% for predicting no change", "least_change_taken_as_resolved": "26%"}, "mean bond length": {"bar": "missed, with an error in a change of 2.7% among films, against a bar of 2% and 22% for predicting no change", "least_change_taken_as_resolved": "4%"}, "mean coordination number": {"bar": "missed, with an error in a change of 13% (15% among films), against a bar of 10% and 69% for predicting no change", "least_change_taken_as_resolved": "17%"}}}, "atoms_in_the_cell": {"Hf": 29, "N": 21, "O": 41, "Si": 5, "Y": 3}, "density_g_per_cm3": 8.769, "youngs_modulus_gpa": 165.859, "mean_coordination": 5.838, "mean_bond_length_angstrom": 2.112, "formation_energy_ev_per_atom": -2.945, "static_dielectric_constant": 21.739, "refractive_index": 2.282, "tauc_gap_ev": 3.611, "bulk_modulus_gpa": 145.214, "shear_modulus_gpa": 63.323, "electronic_dielectric_constant": 4.959, "hse06_gap_between_levels_at_gamma_ev": 3.584, "failures": [], "structure_from_the_learned_potential": {"cubic_cell_side_angstrom": 10.746, "positions_angstrom": {"Hf": [[3.561, 8.932, 5.216], [8.454, 4.644, 7.217], [6.717, 5.086, 1.9], [3.669, 6.249, 3.647], [9.715, 10.455, 2.489], [6.763, 10.253, 4.167], [1.274, 5.386, 1.164], [6.229, 6.635, 5.716], [7.539, 1.49, 7.652], [3.859, 3.002, 1.125], [9.489, 4.021, 10.207], [6.688, 7.078, 9.554], [1.637, 6.83, 6.845], [3.715, 1.379, 4.238], [0.826, 1.824, 0.636], [6.306, 3.9, 9.694], [3.732, 6.217, 10.159], [9.202, 5.414, 3.869], [9.133, 8.234, 6.134], [9.418, 1.937, 4.965], [6.342, 3.493, 4.736], [0.907, 3.492, 6.505], [4.217, 3.826, 7.161], [0.946, 10.691, 6.12], [8.244, 10.047, 10.049], [9.871, 7.339, 9.287], [6.38, 9.305, 7.396], [1.186, 3.082, 3.362], [1.19, 8.799, 0.711]], "N": [[2.495, 7.075, 0.978], [10.523, 1.709, 6.734], [9.079, 0.4, 8.623], [8.104, 5.608, 9.171], [10.458, 7.122, 7.33], [6.45, 0.007, 9.096], [10.626, 2.37, 9.689], [1.305, 0.35, 8.341], [8.135, 8.454, 8.589], [5.594, 2.448, 8.097], [9.531, 8.483, 0.526], [9.982, 9.962, 5.49], [8.168, 5.869, 5.582], [7.892, 2.857, 6.036], [5.394, 2.163, 10.72], [2.787, 1.918, 2.469], [8.189, 6.424, 2.261], [5.691, 5.656, 0.236], [0.192, 3.565, 1.488], [7.046, 8.522, 5.489], [10.492, 3.842, 4.76]], "O": [[3.858, 0.567, 8.828], [0.548, 8.895, 2.793], [2.558, 1.959, 10.398], [7.74, 3.727, 0.619], [5.367, 3.513, 2.333], [2.475, 4.737, 2.947], [4.782, 10.361, 4.618], [0.218, 6.208, 2.722], [4.131, 8.116, 3.197], [6.971, 0.183, 6.243], [2.859, 4.496, 0.208], [4.351, 3.094, 5.249], [5.947, 10.493, 2.214], [5.63, 5.589, 3.82], [7.86, 3.861, 3.35], [4.424, 9.304, 7.034], [4.723, 8.018, 9.887], [2.878, 9.763, 0.266], [5.958, 4.689, 6.475], [8.206, 9.064, 2.855], [6.947, 8.322, 0.57], [2.546, 2.741, 7.854], [8.282, 0.804, 3.637], [10.7, 1.383, 3.305], [10.676, 5.697, 10.375], [8.55, 0.51, 0.985], [8.068, 3.147, 8.825], [2.355, 10.506, 4.68], [5.95, 1.653, 4.002], [0.821, 8.465, 9.551], [10.005, 7.323, 4.553], [4.105, 6.885, 5.535], [1.966, 2.229, 5.131], [10.318, 4.344, 7.753], [2.371, 4.935, 6.464], [0.385, 10.704, 1.007], [2.669, 6.854, 8.515], [1.952, 8.859, 6.644], [4.645, 4.87, 8.816], [1.891, 7.27, 4.517], [6.01, 7.193, 7.649]], "Si": [[8.267, 7.978, 1.583], [5.298, 1.236, 9.279], [0.547, 7.525, 3.618], [2.48, 1.455, 8.845], [10.514, 1.209, 8.432]], "Y": [[4.701, 9.015, 1.228], [6.903, 1.734, 1.866], [2.918, 9.165, 8.779]]}}, "structure_relaxed_by_dft": {"cubic_cell_side_angstrom": 10.735, "positions_angstrom": {"Hf": [[3.582, 8.917, 5.194], [8.407, 4.663, 7.156], [6.73, 5.063, 1.878], [3.669, 6.284, 3.525], [9.773, 10.409, 2.645], [6.767, 10.251, 4.168], [1.267, 5.352, 1.124], [6.194, 6.641, 5.663], [7.544, 1.492, 7.638], [3.832, 3.022, 1.167], [9.466, 4.033, 10.087], [6.663, 7.078, 9.508], [1.639, 6.842, 6.813], [3.714, 1.355, 4.28], [0.721, 1.794, 0.681], [6.301, 3.907, 9.671], [3.73, 6.219, 10.147], [9.213, 5.399, 3.856], [9.131, 8.213, 6.06], [9.36, 2.012, 4.944], [6.271, 3.5, 4.682], [0.883, 3.475, 6.595], [4.206, 3.85, 7.168], [0.949, 10.719, 6.017], [8.22, 10.046, 10.11], [9.858, 7.356, 9.28], [6.373, 9.308, 7.388], [1.219, 3.093, 3.4], [1.202, 8.786, 0.72]], "N": [[2.535, 7.043, 1.075], [10.4, 1.696, 6.731], [9.052, 0.341, 8.629], [8.051, 5.575, 9.147], [10.445, 7.147, 7.307], [6.437, 0.023, 9.108], [10.582, 2.327, 9.68], [1.3, 0.369, 8.302], [8.1, 8.432, 8.615], [5.578, 2.463, 8.093], [9.53, 8.44, 0.515], [10.001, 9.937, 5.279], [8.177, 5.924, 5.56], [7.833, 2.891, 6.014], [5.364, 2.183, 10.729], [2.815, 1.912, 2.538], [8.198, 6.41, 2.273], [5.655, 5.646, 0.266], [0.229, 3.556, 1.554], [7.036, 8.526, 5.477], [10.513, 3.866, 4.819]], "O": [[3.832, 0.596, 8.842], [0.556, 8.822, 2.788], [2.488, 1.924, 10.469], [7.744, 3.732, 0.583], [5.394, 3.5, 2.359], [2.54, 4.689, 2.883], [4.804, 10.359, 4.654], [0.24, 6.131, 2.717], [4.19, 8.173, 3.19], [6.996, 0.188, 6.231], [2.85, 4.487, 0.14], [4.302, 3.107, 5.263], [5.969, 10.492, 2.205], [5.62, 5.602, 3.771], [7.883, 3.838, 3.359], [4.42, 9.301, 7.031], [4.721, 8.013, 9.851], [2.879, 9.732, 0.235], [5.958, 4.702, 6.44], [8.207, 9.051, 2.863], [6.947, 8.299, 0.578], [2.542, 2.784, 7.929], [8.268, 0.824, 3.639], [10.696, 1.427, 3.316], [10.649, 5.692, 10.354], [8.629, 0.509, 1.022], [8.039, 3.137, 8.777], [2.364, 10.455, 4.599], [5.929, 1.646, 4.007], [0.832, 8.466, 9.544], [10.048, 7.259, 4.556], [4.095, 6.872, 5.474], [1.908, 2.109, 5.231], [10.263, 4.331, 7.831], [2.329, 4.92, 6.487], [0.433, 10.644, 1.128], [2.655, 6.863, 8.497], [1.94, 8.873, 6.593], [4.716, 4.958, 8.766], [1.927, 7.21, 4.478], [6.006, 7.208, 7.597]], "Si": [[8.275, 7.96, 1.59], [5.279, 1.255, 9.284], [0.577, 7.454, 3.599], [2.442, 1.469, 8.892], [10.475, 1.166, 8.412]], "Y": [[4.722, 9.03, 1.204], [6.932, 1.729, 1.867], [2.902, 9.175, 8.746]]}}, "run_times": ["melt and quench on the learned potential PET-MAD-S 1.6 (with VASP's single points, to correct its pressure), 6 runs (99 atoms): 4,482 to 7,020 s each on 4 vCPUs (AMD EPYC, Intel Xeon).", "r²SCAN+rVV10 relaxation in VASP, 6 runs (99 atoms): 401 to 984 s each on 16 vCPUs (AMD EPYC, Intel Xeon).", "r²SCAN response to a field in VASP, 4 runs (99 atoms): 1,060 to 2,774 s each on 16 vCPUs (AMD EPYC, Intel Xeon).", "r²SCAN+rVV10 force constants in VASP, 4 runs (99 atoms): 533 to 1,058 s each on 16 vCPUs (AMD EPYC, Intel Xeon).", "r²SCAN+rVV10 elastic constants in VASP, 6 runs (99 atoms): 1,027 to 1,547 s each on 16 vCPUs (AMD EPYC, Intel Xeon).", "HSE06 levels in VASP, 4 runs (99 atoms): 301 to 418 s each on 16 vCPUs (AMD EPYC).", "r²SCAN optical spectrum in VASP, 4 runs (99 atoms): 500 to 903 s each on 16 vCPUs (AMD EPYC, Intel Xeon)."]}